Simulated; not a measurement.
{"formula": "LiNiFeF6", "space_group": "P4_2nm", "property": "refractive index and optical absorption", "method": {"name": "r²SCAN+U by independent particles, moved to HSE06's gap, without excitons, local fields, phonons or spin–orbit coupling", "program": "dft", "known_error": "We have no test on magnets, and in our tests on 54 other crystals with direct gaps over 1.2 eV, it missed the refractive index measured below the gap by 3% on average."}, "notes": ["In a magnet one shift for all transitions is crude, and those within an ion's own shell, which colour many such crystals, are missing.", "The onsets share the error of HSE06's gap. In our tests on 44 magnetic insulators of 3d metals, HSE06 missed the measured gap, mostly an edge of absorption, by 0.7 eV on average, and was usually too wide.", "Coordinates of k are in the reciprocal axes of the conventional cell.", "The remaining notes are on the crystal's structure and ground state.", "In our tests on five chlorides and bromides, the gap in r²SCAN with a U was up to 1.5 eV too narrow. We have tested no fluoride, whose gap may be several eV too narrow.", "r²SCAN+U can choose the wrong magnetic order, or give one to a crystal that really has none."], "values": {"refractive_index_at_long_wavelengths": 1.56, "electronic_permittivity": 2.42, "refractive_index_at_589_nm": 1.58, "refractive_index_at_589_nm_by_polarisation": {"across c": 1.57, "along c": 1.6}, "birefringence_at_long_wavelengths": 0.029, "birefringence_at_589_nm": 0.03, "abbe_number": 39, "onset_of_direct_absorption_at_1_per_μm_eV": 4.74, "onset_above_band_gap_eV": 0.51, "onset_of_direct_absorption_at_10_per_μm_eV": 4.95, "direct_absorption_at_589_nm_per_μm": 0, "efficiency_of_an_ideal_solar_cell_0.5_μm_thick_by_direct_absorption_percent": 0.0}, "structure": {"cell": {"a": 4.642, "c": 9.071}, "sites": [["Li", "2a", 0, 0, 0], ["Ni", "2a", 0, 0, 0.3301], ["Fe", "2a", 0, 0, 0.6661], ["F", "4c", 0.1941, 0.1941, 0.503], ["F", "4c", 0.1966, 0.1966, 0.8257], ["F", "4c", 0.204, 0.204, 0.1667]], "relaxed_in": "r²SCAN+U (U = 2.4 eV on Ni and 2.5 eV on Fe)", "starting_structure": "a calculated one from the Alexandria database"}, "ground_state": {"method": "r²SCAN+U", "program": "dft", "energy_above_hull_meV_per_atom": 0, "magnetic_order": "ferrimagnetic"}, "notes_on_the_results": {"notes": ["Every transition is moved up by 1.18 eV, which makes the least direct gap 4.74 eV, as in HSE06. The band gap in HSE06 is 4.22 eV, and without a phonon or the flip of a spin nothing is absorbed between the two.", "The transition across r²SCAN+U's least direct gap, at a point near k = (0.43, 0, 0), is weak: its Kane energy 2|p|²/m is 0.11 eV, as a mean over polarisations (0.13 across c and 0.08 along c). Several states lie at each end, and the Kane energy is summed over those at one end. No transition at that point up to 3.0 eV higher has a mean Kane energy of 1 eV.", "Up to 12 eV, the mean ε₂, smoothed by 0.1 eV, has 7 peaks, of which the lowest in energy and the most prominent are 0.80 at 5.0 eV, 1.5 at 6.3 eV, 1.6 at 7.5 eV and 1.4 at 8.6 eV."]}, "run_times": {"this_property": ["HSE06 single point with band energies (18 atoms, 32 k-points, bands at 1 k-point, spin-polarised): 56 s on 16 vCPUs (Intel Xeon).", "r²SCAN+U single point with independent-particle optics (18 atoms, 192 k-points, 48-point k-mesh for the optics, 149 bands, k·p interpolation between the k-points, spin-polarised): 2.7 min on 4 vCPUs (Intel Xeon).", "r²SCAN+U single point with independent-particle optics (18 atoms, 192 k-points, 1 k-point for the optics, 49 empty bands, spin-polarised): 2.9 min on 4 vCPUs (Intel Xeon).", "Together these used 37 vCPU-minutes."]}}